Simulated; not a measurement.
{"formula": "Au2CuIn", "space_group": "I-4m2", "property": "band gap", "method": {"name": "HSE06, without phonons or spin–orbit coupling", "program": "dft", "known_error": "In our tests HSE06 closed several narrow gaps, of up to 0.3 eV, and an optical one of 0.75 eV. A zero can also be false where the real crystal has a lower symmetry."}, "values": {"band_gap_eV": 0.0, "band_gap_with_spin_orbit_eV": null}, "structure": {"cell": {"a": 4.018, "c": 8.387}, "sites": [["Au", "2a", 0, 0, 0], ["Au", "2c", 0, 0.5, 0.25], ["Cu", "2b", 0, 0, 0.5], ["In", "2d", 0, 0.5, 0.75]], "relaxed_in": "r²SCAN", "starting_structure": "a calculated one from the Alexandria database"}, "ground_state": {"method": "r²SCAN", "program": "dft", "energy_above_hull_meV_per_atom": 60, "band_gap_eV": 0.0, "band_gap_with_spin_orbit_eV": 0.0, "magnetic_order": "none"}, "notes_on_the_results": {"notes": ["HSE06 with spin–orbit coupling wasn't run, since so plain a metal would have no gap with it either."]}, "run_times": {"this_property": ["HSE06 single point with band energies (4 atoms, 245 k-points, bands at 8 k-points): 15 s on 16 vCPUs (Intel Xeon)."]}}